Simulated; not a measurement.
{"formula": "BiCuOSe", "space_group": "P4/nmm", "property": "the gap and the moments in a hybrid functional", "method": {"name": "a hybrid functional, starting from the crystal as relaxed in r²SCAN", "program": "dft", "settings": {"hybrid": "B3LYP"}, "run_in": "B3LYP", "as_run": ["The DFT code calculated the crystal as relaxed in r²SCAN, with no atom moved, in B3LYP, which has 20% exact exchange at every range, with parameters fitted to molecules."], "in_general": "Bands and any moments are made self-consistent in the hybrid from the ground state's magnetic order, with atoms held and without spin–orbit coupling. The less a crystal screens, the more exact exchange it needs. In our tests against 125 nonmagnetic solids' measured gaps, HSE06 was mostly nearer where PBE0 gave under 5 eV, which averaged 0.5 too wide. PBE0 was nearer above. Beyond 6.5 eV both fell short. The DFT code gives the levels and the moments, and our own scripts find the band edges among them.", "caveats": ["Spin–orbit coupling, which is left out, may narrow or close this gap. In our tests on 266 insulators with bismuth, pooled over methods from PBE and r²SCAN to hybrids and G₀W₀, it took 0.45 eV off the gap in the median, and up to 1.7."]}, "notes": ["The DFT code calculated the crystal as relaxed in r²SCAN, with no atom moved, in B3LYP, which has 20% exact exchange at every range, with parameters fitted to molecules."], "structure": {"origin_choice": 2, "cell": {"a": 3.916, "c": 9.035}, "sites": [["Bi", "2c", 0.25, 0.25, 0.3612], ["Cu", "2a", 0.75, 0.25, 0], ["O", "2b", 0.75, 0.25, 0.5], ["Se", "2c", 0.25, 0.25, 0.8276]], "relaxed_in": "r²SCAN", "starting_structure": "a calculated one from the Materials Project"}, "values": {"band_gap_by_B3LYP_in_eV": 1.5}, "notes_on_the_results": {"notes": ["Band gap (B3LYP): 1.50 eV, indirect, from a point near k = (0.19, 0.17, 0.01) to Z. The least direct gap is 1.58 eV, at Z. Spin–orbit coupling, which is left out, may narrow or close this gap. In our tests on 266 insulators with bismuth, pooled over methods from PBE and r²SCAN to hybrids and G₀W₀, it took 0.45 eV off the gap in the median, and up to 1.7. r²SCAN's own gap is 0.56 eV, and its least direct gap is 0.63 eV. Here k is in the reciprocal axes of the conventional cell."]}, "run_times": {"this_calculation": ["B3LYP single point (8 atoms, 147 k-points): 15 s on 16 vCPUs (AMD EPYC).", "B3LYP single point with band energies (8 atoms, 147 k-points, bands at 8 k-points): 48 s on 16 vCPUs (AMD EPYC).", "Together these used 17 vCPU-minutes."]}}